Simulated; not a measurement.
{"formula": "BaPt2Cu3", "space_group": "P6/mmm", "property": "relaxed structure and formation energy", "method": {"name": "r²SCAN", "program": "our DFT code", "known_error": "On alloys and other crystals with few anions or none in our tests, it missed measured formation enthalpies by 0.05 eV per atom and volumes by 1.5% on average. Its competing phases and elements may have used any of our builds. Put on one zero, their energies agreed within 0.13 meV per atom in nine of ten, but about one magnetic run in fifty ended in another state."}, "notes": ["The values with spin–orbit coupling rest on a further run, with no atom moved. All the others leave it out. In our tests on six compounds, our DFT code and VASP differed by 0.01 eV per atom on average in the coupling's effect on the formation energy.", "The hull is built from a list of measured and predicted phases of these elements, in the same method. Most of those were relaxed by a learned potential and then loosely by DFT, which in a few left the potential's cell as it was.", "In our tests the cohesive energies of 22 transition metals missed by 0.4 eV per atom on average, and a compound carries its elements' errors in proportion.", "The states at the Fermi level are averaged over about 0.1 eV.", "The formation energy is relative to bcc Ba, fcc Pt and fcc Cu.", "Our list of phases has no other structure of this formula, so none was compared."], "values": {"formation_energy_eV_per_atom": -0.309, "energy_above_hull_meV_per_atom": 130, "cohesive_energy_eV_per_atom": 4.49, "band_gap_eV": 0.0, "states_at_fermi_level_per_eV_per_atom": 0.26, "unenhanced_sommerfeld_coefficient_mJ_per_K2_per_mol_of_atoms": 0.61, "density_g_per_cm3": 11.13, "volume_Å3_per_atom": 17.86, "magnetic_order": "none", "formation_energy_with_spin_orbit_eV_per_atom": -0.285, "band_gap_with_spin_orbit_eV": 0.0, "states_at_fermi_level_with_spin_orbit_per_eV_per_atom": 0.28, "dimensions_of_bonding": 3, "is_polar": false, "nearest_neighbours_Å": {"Pt–Cu": 2.58, "Ba–Pt": 3.18}, "neighbours": {"Ba": "6 Pt at 3.18 Å, 12 Cu at 3.43 Å and 2 Ba at 4.07 Å", "Pt": "6 Cu at 2.58 Å, 3 Ba at 3.18 Å and 3 Pt at 3.18 Å", "Cu": "4 Pt at 2.58 Å, 4 Cu at 2.76 Å and 4 Ba at 3.43 Å [icosahedron]"}, "lowest_mixture_of_other_formulas": [{"formula": "Cu", "share_of_atoms": 0.389}, {"formula": "BaPt3Cu2", "space_group": "P6/mmm", "share_of_atoms": 0.333, "formation_energy_eV_per_atom": -0.564, "structure_is_from": "Alexandria"}, {"formula": "Ba2Pt3", "space_group": "Cmce", "share_of_atoms": 0.278, "formation_energy_eV_per_atom": -0.903, "structure_is_from": "OQMD"}], "energy_above_that_mixture_meV_per_atom": 130}, "structure": {"cell": {"a": 5.516, "c": 4.068}, "sites": [["Ba", "1a", 0, 0, 0], ["Pt", "2c", "1/3", "2/3", 0], ["Cu", "3g", 0.5, 0, 0.5]], "relaxed_in": "r²SCAN", "before_relaxation": {"source": "a guess, made by putting other elements into a known structure and scaling its cell", "space_group": "P6/mmm", "cell": {"a": 5.307, "c": 4.408}, "sites": [["Ba", "1a", 0, 0, 0], ["Pt", "2c", "1/3", "2/3", 0], ["Cu", "3g", 0.5, 0, 0.5]]}}, "notes_on_the_results": {"notes": ["DFT reaches this structure both by itself and after a learned potential has taken the relaxation's first steps. No distortion of lower symmetry was looked for, except any that an order of spins or orbitals brings, so the crystal may be unstable against one.", "No lower state came from starting with parallel spins."]}, "run_times": {"relaxation_and_ground_state": ["The learned potential PET-MAD, first guess at the structure, which DFT may not use (6 atoms): 14 s on 4 vCPUs (AMD EPYC).", "Our DFT code, r²SCAN single point, 6 runs (6 atoms): from 7 s (96 k-points, spin-polarised) to 15 s (972 k-points) on 4 vCPUs (AMD EPYC), summing to 60 s.", "Our DFT code, r²SCAN relaxation, 3 runs (6 atoms): from 8 s (150 k-points, 5 steps) to 13 s (441 k-points, 5 steps) on 4 vCPUs (AMD EPYC), summing to 29 s.", "Our DFT code, r²SCAN relaxation (6 atoms, 972 k-points, 5 steps): 8 s on 16 vCPUs (AMD EPYC).", "Our DFT code, r²SCAN single point with band energies (6 atoms, 490 k-points, bands at 171 k-points): 13 s on 4 vCPUs (AMD EPYC).", "Our DFT code, r²SCAN single point with density of states (6 atoms, 189 k-points, 1,512-point k-mesh for the density of states): 12 s on 4 vCPUs (AMD EPYC).", "Our DFT code, r²SCAN+SOC single point with density of states (6 atoms, 189 k-points, 1,512-point k-mesh for the density of states): 13 s on 16 vCPUs (AMD EPYC).", "Together these used 14 vCPU-minutes."]}}